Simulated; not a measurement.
{"formula": "V3Cr3Ga2", "space_group": "R32", "property": "surface energy and work function", "of": {"face": "(1 1 -2 0)", "terminations": ["2 Cr, with Cr at 0.74 Å beneath it as cut", "2 Ga, with 2 V at 0.86 Å beneath it as cut"]}, "method": {"name": "r²SCAN on a slab", "program": "dft", "known_error": "In our r²SCAN tests on four faces of Fe and Ni, work functions were 0.25 to 1.0 eV too low, and Fe's mean surface energy matched measurement; other magnets' are untested."}, "notes": ["The slab was started in the crystal's magnetic order, and no other was tried at the face.", "The surface stress is rough: in our test on one face of a metal, it went from 0.8 to 1.9 N/m with the mesh and the thickness.", "The moments are sizes, for each element's outermost atoms, however deep those lie. Each is within a sphere whose radius is about 0.4 of its atom's shortest bond, so a change in that bond at the face changes the value by that alone.", "The cut breaks 24.4 Cr–Ga (2.65 to 2.71 Å), 18.3 V–Cr (2.41 to 2.95 Å), 12.2 V–Ga (2.66 to 2.74 Å), 6.1 Cr–Cr (3.07 Å) and 6.1 V–V (2.99 Å) bonds per nm², for the two new faces together.", "The slab's two sides differ, so its energy and stress are their means, and any pair of numbers is in the order of the terminations.", "The slab is bare and stoichiometric. A learned potential (PET-OMat) chose its cut and starting positions, from which r²SCAN relaxed it, with its middle held. A reconstruction may have been missed, and no other thickness was tried.", "The remaining notes are on the crystal's structure and ground state.", "r²SCAN puts the magnetic metals Cr, Fe and Co too low in energy beside many of their compounds, so one that has been made can seem unstable, most of all where that element is among its competing phases.", "r²SCAN can give a metal moments that are too large, or that the real one lacks, and can choose the wrong order.", "r²SCAN's large moments on V made several metals' volumes over 5% too large in our tests."], "structure": {"cell": {"a": 6.796, "c": 8.357}, "sites": [["V", "9d", 0.7463, 0, 0], ["Cr", "9e", 0.2607, 0, 0.5], ["Ga", "6c", 0, 0, 0.2554]], "relaxed_in": "r²SCAN", "starting_structure": "a calculated one from the Open Quantum Materials Database", "slab": {"atoms": 24, "thickness_A": 10.2, "surface_cell": {"a": 4.81, "b": 6.81, "gamma": 89.8}}}, "values": {"mean_surface_energy_J_per_m2": 2.25, "work_function_eV": [4.07, 4.65], "mean_tensile_surface_stress_averaged_over_directions_N_per_m": 1.2, "outer_atoms_move_out_from_slab_middle_A": [{"Cr": 0.04}, {"Ga": -0.09}], "moment_within_spheres_of_topmost_atoms_μB": [{"Cr": 3.47, "V": 1.9}, {"Cr": 2.5, "V": 1.98}], "their_moment_within_spheres_in_the_crystal_μB": [{"Cr": 2.47, "V": 1.74}, {"Cr": 2.47, "V": 1.74}]}, "ground_state": {"method": "r²SCAN", "program": "dft", "energy_above_hull_meV_per_atom": 42, "magnetic_order": "ferrimagnetic"}, "notes_on_the_results": {"notes": ["Another cut of this face gives 2.27 J/m², as the mean of its two sides."]}, "run_times": {"this_property": ["The learned potential PET-OMat, first guess at the structure, which DFT may not use (8 atoms): 8 s on 4 vCPUs (Intel Xeon).", "The learned potential PET-OMat, screening and relaxations of candidate slabs, 3 runs (at most 96 atoms): from 53 s (1 face) to 2.6 min (12 faces) on 16 vCPUs, summing to 4.5 min.", "r²SCAN relaxation in a fixed cell, 8 runs (spin-polarised, cell with vacuum): from 79 s (24 atoms, 48 k-points, 6 steps) to 10 min (48 atoms, 24 k-points, 5 steps) on 16 vCPUs, summing to 37 min.", "r²SCAN single point, 14 runs (spin-polarised): from 62 s (16 atoms, 896 k-points) to 11 min (48 atoms, 48 k-points, cell with vacuum) on 16 vCPUs, summing to 53 min.", "Together these used 25 vCPU-hours.", "These runs were for 8 cuts of its faces together."]}}